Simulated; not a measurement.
{"formula": "Ni3Al7", "space_group": "Im-3m", "property": "surface energy and work function", "of": {"face": "(1 1 1)", "termination": "Al, with Ni3Al3 at 0.65 Å beneath it as cut"}, "method": {"name": "r²SCAN on a slab", "program": "dft", "known_error": "In our r²SCAN tests, work functions were 0.2 eV too low on average and up to 0.7 (37 faces of 16 crystals), and five elements' mean surface energies within 21% of measurement; compounds' are untested."}, "notes": ["The slab has no spin, so any moment that Ni would take up at the face is left out.", "The surface stress is rough: in our test on one face of a metal, it went from 0.8 to 1.9 N/m with the mesh and the thickness.", "The cut parts a slightly buckled plane of atoms, and a face that ends in the whole plane can have very different values.", "The cut breaks 15.0 Ni–Al (2.43 to 2.45 Å), 11.7 Al–Al (2.60 to 2.94 Å) and 2.5 Ni–Ni (2.51 Å) bonds per nm², for the two new faces together.", "The slab is bare and stoichiometric. A learned potential (PET-OMat) chose its cut and starting positions, from which r²SCAN relaxed it. A reconstruction may have been missed, and no other thickness was tried."], "structure": {"cell": {"a": 8.31}, "sites": [["Ni", "12e", 0.3488, 0, 0], ["Al", "12d", 0.25, 0, 0.5], ["Al", "16f", 0.1598, 0.1598, 0.1598]], "relaxed_in": "r²SCAN", "starting_structure": "a calculated one from the Alexandria database", "slab": {"atoms": 100, "thickness_A": 12.0, "surface_cell": {"a": 11.75, "b": 11.75, "gamma": 60.0}}}, "values": {"surface_energy_J_per_m2": 1.51, "work_function_eV": 4.17, "tensile_surface_stress_averaged_over_directions_N_per_m": 0.4, "outer_atoms_move_out_from_slab_middle_A": {"Al": -0.2}}, "ground_state": {"method": "r²SCAN", "program": "dft", "energy_above_hull_meV_per_atom": 34, "magnetic_order": "none"}, "run_times": {"this_property": ["The learned potential PET-OMat, first guess at the structure, which DFT may not use (20 atoms): 8 s on 4 vCPUs (Intel Xeon).", "The learned potential PET-OMat, screening and relaxations of candidate slabs, 4 runs: from 66 s (at most 112 atoms, 1 face) to 4.5 min (at most 112 atoms, 6 faces) on 16 vCPUs, summing to 9.3 min.", "r²SCAN relaxation in a fixed cell, 5 runs (cell with vacuum): from 34 s (100 atoms, 16 k-points, 5 steps) to 2.5 min (60 atoms, 25 k-points, 7 steps) on 16 vCPUs, summing to 6.8 min.", "r²SCAN single point, 2 runs: 53 s (20 atoms, 784 k-points) and 2.2 min (100 atoms, 25 k-points, cell with vacuum) on 4 vCPUs.", "r²SCAN single point, 7 runs: from 17 s (20 atoms, 700 k-points) to 2.1 min (60 atoms, 49 k-points, cell with vacuum) on 16 vCPUs, summing to 6.7 min.", "Together these used 6.3 vCPU-hours.", "These runs were for 5 cuts of its faces together."]}}